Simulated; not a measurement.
{"formula": "Cs3Ge2Br7", "space_group": "I4/mmm", "property": "electric field gradients and quadrupole couplings", "method": {"name": "r²SCAN+rVV10", "program": "dft", "known_error": "In our tests on 74 crystals, 83 quadrupole couplings of various elements lay typically 10% from the measured ones, and within 25% four times in five, though small ones can be far off."}, "notes": ["The gradients are for atoms at rest. Vzz is the tensor's principal value of largest size. A coupling is the size of eQVzz/h, for the isotope's tabulated quadrupole moment Q (Stone, IAEA, INDC(NDS)-0833, 2021). A site's number counts its element's sites in the structure's order."], "caution": "The crystal's structure or ground state is in some doubt; see the notes after the results.", "structure": {"cell": {"a": 5.484, "c": 28.688}, "sites": [["Cs", "2a", 0, 0, 0], ["Cs", "4e", 0, 0, 0.1813], ["Ge", "4e", 0, 0, 0.4019], ["Br", "2b", 0, 0, 0.5], ["Br", "4e", 0, 0, 0.3061], ["Br", "8g", 0, 0.5, 0.0951]], "relaxed_in": "r²SCAN+rVV10", "starting_structure": "a calculated one from the Alexandria database"}, "values": {"sites": {"Cs1": {"Vzz_1e21_V_per_m2": 1.16, "asymmetry": 0.0, "isotope": "133Cs", "quadrupole_coupling_size_MHz": 0.096, "highest_NQR_line_MHz": 0.021}, "Cs2": {"Vzz_1e21_V_per_m2": -1.4, "asymmetry": 0.0, "isotope": "133Cs", "quadrupole_coupling_size_MHz": 0.116, "highest_NQR_line_MHz": 0.025}, "Ge": {"Vzz_1e21_V_per_m2": -0.013, "asymmetry": 0.0, "isotope": "73Ge", "quadrupole_coupling_size_MHz": 0.061, "highest_NQR_line_MHz": 0.01}, "Br1": {"Vzz_1e21_V_per_m2": 25.8, "asymmetry": 0.0, "Vzz_axis": "along c (towards a neighbouring Ge)", "isotope": "79Br", "quadrupole_coupling_size_MHz": 192, "highest_NQR_line_MHz": 96.2}, "Br2": {"Vzz_1e21_V_per_m2": 16.8, "asymmetry": 0.0, "Vzz_axis": "along c (towards a neighbouring Ge)", "isotope": "79Br", "quadrupole_coupling_size_MHz": 125, "highest_NQR_line_MHz": 62.6}, "Br3": {"Vzz_1e21_V_per_m2": 29.2, "asymmetry": 0.05, "Vzz_axis": "at right angles to c (towards a neighbouring Ge)", "isotope": "79Br", "quadrupole_coupling_size_MHz": 218, "highest_NQR_line_MHz": 109}}}, "ground_state": {"method": "r²SCAN+rVV10", "program": "dft", "energy_above_hull_meV_per_atom": 9, "magnetic_order": "none"}, "notes_on_the_results": {"notes": ["By Löwdin's projections, Br1's p orbital along the axis of Vzz holds 1.61 electrons, and the two across it 1.87 each on average; Br2's p orbital along the axis of Vzz holds 1.67 electrons, and the two across it 1.86 each on average; Br3's p orbital along the axis of Vzz holds 1.57 electrons, and the two across it 1.86 each on average. These counts move charge from anions to cations, so they compare only between sites with like neighbours, and to about 0.03 electron. In our tests such counts followed large changes of a gradient, but not always those of about 10%.", "The remaining notes are on the crystal's structure and ground state.", "At its size, the gap in r²SCAN+rVV10 is typically 20 to 40% too narrow, by our tests, and can be under half the real one."]}, "run_times": {"this_property": ["r²SCAN+rVV10 single point with electric field gradients (12 atoms, 100 k-points): 20 s on 4 vCPUs (Intel Xeon).", "r²SCAN+rVV10 single point (12 atoms, 100 k-points): 32 s on 4 vCPUs (Intel Xeon).", "Together these used 3.5 vCPU-minutes."]}}